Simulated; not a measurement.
{"formula": "Nb3Te", "space_group": "Pm-3n", "property": "Bader charges", "method": {"name": "r²SCAN, with Bader's analysis of the density", "program": "our DFT code", "known_error": "In our tests on over 100 crystals, our DFT code's and VASP's mean charges of an element differed by 0.01 e in the median, and by about 0.3 e at most, in perchlorates, where our DFT code's match a calculation with all the electrons."}, "notes": ["A Bader charge is not an oxidation state: in a salt it's usually smaller, and in an alloy it also counts how the atoms share the space.", "Our own script averages the atoms' charges, and gives any maximum of the density on a bond between two like atoms of a non-metal or metalloid to those atoms.", "Electrons between the atoms, as in an electride, count as an atom's unless the density has a maximum there.", "The values leave out spin–orbit coupling.", "The remaining notes are on the crystal's structure and ground state.", "The measured crystal that matches it was made under high pressure, and may be only metastable at normal pressure."], "structure": {"cell": {"a": 5.269}, "sites": [["Nb", "6c", 0.25, 0, 0.5], ["Te", "2a", 0, 0, 0]], "relaxed_in": "r²SCAN", "starting_structure": "a measured one from the Crystallography Open Database"}, "values": {"mean_charges_e": {"Nb": 0.39, "Te": -1.17}, "mean_basin_volumes_Å3": {"Nb": 16.6, "Te": 23.5}}, "ground_state": {"method": "r²SCAN", "program": "our DFT code", "energy_above_hull_meV_per_atom": 29, "magnetic_order": "none"}, "run_times": {"this_property": ["Our DFT code, r²SCAN single point with Bader charges (8 atoms, 686 k-points): 11 s on 4 vCPUs (AMD EPYC)."]}}